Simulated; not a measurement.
{"series": "Ions by the loss of Cl from CF₄₋ₙClₙ, in the gas", "what_changes": "the number of F ligands that Cl replaces, n", "about": "These values are gathered from the members' own records, and the series may have further members that aren't given here. A pair of members is compared in the methods that have both. The methods disagree on it if two put it in opposite orders, each by more than any stated margin, and it's otherwise too close to tell if one is within that margin. Signs are counted likewise. A percentage is null where the mean size is within the margin. Agreement between methods doesn't show that they're right.", "quantities": [{"quantity": "the threshold at 0 K of dissociative attachment, with the electron on what is lost, in eV", "methods_and_checks": ["A threshold is the least energy that an electron has to bring for the parts at rest, with no barrier or resonance calculated, and a negative one means that the step gives out energy. Single points in PySCF, in a triple-zeta basis with diffuse functions (quadruple zeta for CCSD(T)), on ωB97X-D3(BJ) structures, with a shared spin–orbit shift and, unless the value is vertical, zero-point energy. A member may never have been made. Each ion has the lowest form that any start reached. Other isomers weren't searched for, and may lie lower. Thresholds of attachment aren't checked against measurements."], "members": [{"member": "e⁻ + CF3Cl → CF3 + Cl⁻", "ωB97M-V": 0.19, "PBE0-D3(BJ)": 0.1, "r²SCAN-D4": 0.01, "B2GP-PLYP-D3(BJ)": 0.04, "CCSD(T)": 0.16}, {"member": "e⁻ + CF2Cl2 → CF2Cl + Cl⁻", "ωB97M-V": -0.07, "PBE0-D3(BJ)": -0.16, "r²SCAN-D4": -0.25, "B2GP-PLYP-D3(BJ)": -0.18, "CCSD(T)": -0.08}, {"member": "e⁻ + CFCl3 → CFCl2 + Cl⁻", "ωB97M-V": -0.35, "PBE0-D3(BJ)": -0.43, "r²SCAN-D4": -0.54, "B2GP-PLYP-D3(BJ)": -0.43, "CCSD(T)": -0.33}, {"member": "e⁻ + CCl4 → CCl3 + Cl⁻", "ωB97M-V": -0.66, "PBE0-D3(BJ)": -0.75, "r²SCAN-D4": -0.87, "B2GP-PLYP-D3(BJ)": -0.71, "CCSD(T)": -0.62}], "agreement": {"margin": 0.05, "all methods": {"on_each_member's_sign": {"agree": 3, "disagree": 0, "too_close_to_tell": 1}, "on_each_pair's_order": {"agree": 6, "disagree": 0}}, "PBE0-D3(BJ) against ωB97M-V": {"on_each_member's_sign": {"agree": 4, "disagree": 0}, "on_each_pair's_order": {"agree": 6, "disagree": 0}, "mean_difference": -0.0875, "mean_absolute_difference_as_percent_of_the_mean_size": 27.6, "mean_absolute_difference_in_changes_between_members_as_percent_of_their_mean_size": 1.1}, "r²SCAN-D4 against ωB97M-V": {"on_each_member's_sign": {"agree": 3, "disagree": 0, "too_close_to_tell": 1}, "on_each_pair's_order": {"agree": 6, "disagree": 0}, "mean_difference": -0.19, "mean_absolute_difference_as_percent_of_the_mean_size": 59.8, "mean_absolute_difference_in_changes_between_members_as_percent_of_their_mean_size": 3.5}, "B2GP-PLYP-D3(BJ) against ωB97M-V": {"on_each_member's_sign": {"agree": 3, "disagree": 0, "too_close_to_tell": 1}, "on_each_pair's_order": {"agree": 6, "disagree": 0}, "mean_difference": -0.0975, "mean_absolute_difference_as_percent_of_the_mean_size": 30.7, "mean_absolute_difference_in_changes_between_members_as_percent_of_their_mean_size": 11.7}, "CCSD(T) against ωB97M-V": {"on_each_member's_sign": {"agree": 4, "disagree": 0}, "on_each_pair's_order": {"agree": 6, "disagree": 0}, "mean_difference": 0.005, "mean_absolute_difference_as_percent_of_the_mean_size": 7.9, "mean_absolute_difference_in_changes_between_members_as_percent_of_their_mean_size": 8.5}}}, {"quantity": "the threshold at 0 K of dissociative ionisation, in eV", "methods_and_checks": ["A threshold is the least energy that an electron has to bring for the parts at rest, with no barrier or resonance calculated, and a negative one means that the step gives out energy. Single points in PySCF, in a triple-zeta basis with diffuse functions (quadruple zeta for CCSD(T)), on ωB97X-D3(BJ) structures, with a shared spin–orbit shift and, unless the value is vertical, zero-point energy. A member may never have been made. Each ion has the lowest form that any start reached. Other isomers weren't searched for, and may lie lower. The check that follows covers only the members that are marked as within it. On 16 measured thresholds of dissociative ionisation (of halomethanes, three hydrides and three carbonyls), ωB97M-V is off by a mean of 0.25 eV (2.1%), which passes the limit of 3% that was set beforehand, as do its trends."], "members": [{"member": "e⁻ + CF3Cl → CF3⁺ + Cl + 2 e⁻", "note": "It's within the check.", "ωB97M-V": 12.68, "PBE0-D3(BJ)": 12.7, "r²SCAN-D4": 12.7, "B2GP-PLYP-D3(BJ)": 12.62, "CCSD(T)": 12.71}, {"member": "e⁻ + CF2Cl2 → CF2Cl⁺ + Cl + 2 e⁻", "note": "It's within the check.", "ωB97M-V": 11.89, "PBE0-D3(BJ)": 11.91, "r²SCAN-D4": 11.88, "B2GP-PLYP-D3(BJ)": 11.83, "CCSD(T)": 11.95}, {"member": "e⁻ + CFCl3 → CFCl2⁺ + Cl + 2 e⁻", "note": "It's within the check.", "ωB97M-V": 11.33, "PBE0-D3(BJ)": 11.32, "r²SCAN-D4": 11.25, "B2GP-PLYP-D3(BJ)": 11.26, "CCSD(T)": 11.39}], "agreement": {"margin": 0.05, "all methods": {"on_each_member's_sign": {"agree": 3, "disagree": 0}, "on_each_pair's_order": {"agree": 3, "disagree": 0}}, "PBE0-D3(BJ) against ωB97M-V": {"on_each_member's_sign": {"agree": 3, "disagree": 0}, "on_each_pair's_order": {"agree": 3, "disagree": 0}, "mean_difference": 0.01, "mean_absolute_difference_as_percent_of_the_mean_size": 0.1, "mean_absolute_difference_in_changes_between_members_as_percent_of_their_mean_size": 2.2}, "r²SCAN-D4 against ωB97M-V": {"on_each_member's_sign": {"agree": 3, "disagree": 0}, "on_each_pair's_order": {"agree": 3, "disagree": 0}, "mean_difference": -0.0233, "mean_absolute_difference_as_percent_of_the_mean_size": 0.3, "mean_absolute_difference_in_changes_between_members_as_percent_of_their_mean_size": 7.4}, "B2GP-PLYP-D3(BJ) against ωB97M-V": {"on_each_member's_sign": {"agree": 3, "disagree": 0}, "on_each_pair's_order": {"agree": 3, "disagree": 0}, "mean_difference": -0.0633, "mean_absolute_difference_as_percent_of_the_mean_size": 0.5, "mean_absolute_difference_in_changes_between_members_as_percent_of_their_mean_size": 0.7}, "CCSD(T) against ωB97M-V": {"on_each_member's_sign": {"agree": 3, "disagree": 0}, "on_each_pair's_order": {"agree": 3, "disagree": 0}, "mean_difference": 0.05, "mean_absolute_difference_as_percent_of_the_mean_size": 0.4, "mean_absolute_difference_in_changes_between_members_as_percent_of_their_mean_size": 2.2}}}, {"quantity": "the threshold at 0 K of dissociative attachment, with the electron on what remains, in eV", "methods_and_checks": ["A threshold is the least energy that an electron has to bring for the parts at rest, with no barrier or resonance calculated, and a negative one means that the step gives out energy. Single points in PySCF, in a triple-zeta basis with diffuse functions (quadruple zeta for CCSD(T)), on ωB97X-D3(BJ) structures, with a shared spin–orbit shift and, unless the value is vertical, zero-point energy. A member may never have been made. Each ion has the lowest form that any start reached. Other isomers weren't searched for, and may lie lower. Thresholds of attachment aren't checked against measurements."], "members": [{"member": "e⁻ + CF3Cl → CF3⁻ + Cl", "ωB97M-V": 1.94, "PBE0-D3(BJ)": 2.12, "r²SCAN-D4": 2.07, "B2GP-PLYP-D3(BJ)": 1.89, "CCSD(T)": 1.91}, {"member": "e⁻ + CF2Cl2 → CF2Cl⁻ + Cl", "ωB97M-V": 1.43, "PBE0-D3(BJ)": 1.57, "r²SCAN-D4": 1.44, "B2GP-PLYP-D3(BJ)": 1.38, "CCSD(T)": 1.4}, {"member": "e⁻ + CFCl3 → CFCl2⁻ + Cl", "ωB97M-V": 1.17, "PBE0-D3(BJ)": 1.25, "r²SCAN-D4": 1.1, "B2GP-PLYP-D3(BJ)": 1.12, "CCSD(T)": 1.1}], "agreement": {"margin": 0.05, "all methods": {"on_each_member's_sign": {"agree": 3, "disagree": 0}, "on_each_pair's_order": {"agree": 3, "disagree": 0}}, "PBE0-D3(BJ) against ωB97M-V": {"on_each_member's_sign": {"agree": 3, "disagree": 0}, "on_each_pair's_order": {"agree": 3, "disagree": 0}, "mean_difference": 0.133, "mean_absolute_difference_as_percent_of_the_mean_size": 8.8, "mean_absolute_difference_in_changes_between_members_as_percent_of_their_mean_size": 13.0}, "r²SCAN-D4 against ωB97M-V": {"on_each_member's_sign": {"agree": 3, "disagree": 0}, "on_each_pair's_order": {"agree": 3, "disagree": 0}, "mean_difference": 0.0233, "mean_absolute_difference_as_percent_of_the_mean_size": 4.6, "mean_absolute_difference_in_changes_between_members_as_percent_of_their_mean_size": 26.0}, "B2GP-PLYP-D3(BJ) against ωB97M-V": {"on_each_member's_sign": {"agree": 3, "disagree": 0}, "on_each_pair's_order": {"agree": 3, "disagree": 0}, "mean_difference": -0.05, "mean_absolute_difference_as_percent_of_the_mean_size": 3.3, "mean_absolute_difference_in_changes_between_members_as_percent_of_their_mean_size": 0.0}, "CCSD(T) against ωB97M-V": {"on_each_member's_sign": {"agree": 3, "disagree": 0}, "on_each_pair's_order": {"agree": 3, "disagree": 0}, "mean_difference": -0.0433, "mean_absolute_difference_as_percent_of_the_mean_size": 2.9, "mean_absolute_difference_in_changes_between_members_as_percent_of_their_mean_size": 5.2}}}]}